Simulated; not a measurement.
{"formula": "BaCa2Zr2O7", "space_group": "Imm2", "property": "refractive index and optical absorption", "method": {"name": "r²SCAN by independent particles, moved to HSE06's gap, without excitons, local fields, phonons or spin–orbit coupling", "program": "dft", "known_error": "In our tests on 54 crystals with direct gaps over 1.2 eV, it missed the refractive index measured below the gap by 3% on average, while Abbe numbers were about a quarter too high, and absorption near the edge was often only half the measured."}, "notes": ["The remaining notes are on the crystal's structure and ground state.", "The gap in r²SCAN is typically 20 to 30% too narrow, by our tests."], "structure": {"cell": {"a": 4.332, "b": 18.405, "c": 4.399}, "sites": [["Ba", "2a", 0, 0, 0], ["Ca", "4d", 0, 0.252, 0.4727], ["Zr", "4d", 0, 0.3898, 0.9941], ["O", "2b", 0, 0.5, 0.9494], ["O", "4d", 0, 0.1137, 0.472], ["O", "4d", 0, 0.2766, 0.9712], ["O", "4d", 0, 0.3867, 0.4623]], "relaxed_in": "r²SCAN", "starting_structure": "a calculated one from the Alexandria database"}, "values": {"refractive_index_at_long_wavelengths": 1.95, "electronic_permittivity": 3.82, "refractive_index_at_589_nm": 1.99, "refractive_index_at_589_nm_by_polarisation": {"along a": 2.01, "along b": 1.97, "along c": 2.0}, "birefringence_at_long_wavelengths": 0.025, "birefringence_at_589_nm": 0.031, "abbe_number": 36, "onset_of_direct_absorption_at_1_per_μm_eV": 5.11, "onset_above_band_gap_eV": 0.6, "onset_of_direct_absorption_at_10_per_μm_eV": 5.77, "direct_absorption_at_589_nm_per_μm": 0, "efficiency_of_an_ideal_solar_cell_0.5_μm_thick_by_direct_absorption_percent": 0.0}, "ground_state": {"method": "r²SCAN", "program": "dft", "energy_above_hull_meV_per_atom": 105, "magnetic_order": "none"}, "notes_on_the_results": {"notes": ["Every transition is moved up by 1.03 eV, which makes the least direct gap 5.10 eV, as in HSE06. The band gap in HSE06 is 4.52 eV, and without phonons nothing is absorbed between the two.", "The transition across r²SCAN's least direct gap, at Γ, is allowed: its Kane energy 2|p|²/m is 1.01 eV, as a mean over polarisations (3.0 along a, 0.00 along b and 0.00 along c).", "Some polarisation reaches 1 per μm at 5.10 eV, and at 5.75 eV all of them do, a spread of 0.65 eV. By axis, it is first reached at 5.10 eV along a, 5.75 eV along b and 5.13 eV along c.", "Up to 12 eV, the mean ε₂, smoothed by 0.1 eV, has peaks of 5.9 at 7.4 eV, 5.2 at 8.8 eV and 4.4 at 11.2 eV.", "The onsets share the error of HSE06's gap. In our tests on crystals other than halides to which it gave 4 to 6 eV, HSE06 missed 14 measured band gaps by 0.4 eV on average, nearly always too narrow, and 28 edges of absorption by as much, either way."]}, "run_times": {"this_property": ["HSE06 single point with band energies (12 atoms, 35 k-points, bands at 3 k-points): 15 s on 16 vCPUs (AMD EPYC).", "r²SCAN single point with independent-particle optics (12 atoms, 100 k-points, 50-point k-mesh for the optics, 111 bands, k·p interpolation between the k-points): 67 s on 4 vCPUs (AMD EPYC).", "r²SCAN single point with independent-particle optics (12 atoms, 100 k-points, 1 k-point for the optics, 47 empty bands): 23 s on 4 vCPUs (AMD EPYC).", "Together these used 10 vCPU-minutes."]}}